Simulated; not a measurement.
{"formula": "ZnMoTeO6", "space_group": "P2_12_12", "property": "Seebeck coefficient against doping and temperature", "of": {"carriers": "holes"}, "method": {"name": "Boltzmann equation at a constant relaxation time, on r²SCAN's bands with spin–orbit coupling and without rVV10", "program": "The DFT code and BoltzTraP2 26.3.1", "known_error": "In our only tests with gaps over 1 eV in r²SCAN, on three oxides and TiCoSb, whose gaps reach 2.2 eV, it fell short of all 14 measured coefficients, typically by a third. Our checks add no k-points between the lines that a note describes, so a value can occasionally be off by several times what they show, above all where many bands cross near an edge, as in a supercell."}, "notes": ["Each mass is that of one parabolic band with as many holes and the same conductivity or Seebeck coefficient.", "The values without an axis are for grains of all orientations side by side.", "While one sign of carrier conducts, the coefficient depends on how the relaxation time changes with energy, and not on its length. The second set of values has scattering in proportion to the density of states, which in doped crystals missed measurements by more, nearly always falling short, and sometimes had the wrong sign.", "Doping only moves the Fermi level in the static crystal's bands, which is crude at 10²¹ per cm³. Phonon drag and polarons are left out, and whether the crystal can be so doped or so heated isn't calculated.", "The remaining notes are on the crystal's structure and ground state.", "In a wide-gap oxide of Ti, V, Nb, Ta, Mo or W, the gap in r²SCAN+rVV10 is typically 0 to 15% below the measured edge of absorption, by our tests."], "caution": "Some of these results are doubtful; see the notes after them.", "values": {"net_doping_per_cm3": [1e+18, 1e+19, 1e+20, 1e+21], "seebeck_coefficient_microvolt_per_K": {"300 K": [783, 584, 387, 193], "600 K": [830, 632, 433, 233], "900 K": [846, 647, 448, 248]}, "seebeck_coefficient_with_scattering_by_density_of_states_microvolt_per_K": {"300 K": [736, 538, 342, 166], "600 K": [830, 632, 434, 241], "900 K": [863, 665, 467, 269]}, "seebeck_coefficient_by_axis_microvolt_per_K": {"a": {"300 K": [800, 602, 405, 217], "600 K": [860, 661, 463, 264], "900 K": [874, 675, 477, 276]}, "b": {"300 K": [778, 579, 382, 189], "600 K": [834, 635, 437, 238], "900 K": [854, 656, 457, 257]}, "c": {"300 K": [782, 583, 385, 189], "600 K": [817, 619, 420, 218], "900 K": [827, 628, 430, 227]}}, "conductivity_over_relaxation_time_1e18_per_ohm_m_s": {"300 K": [0.0062, 0.062, 0.62, 6.0], "600 K": [0.005, 0.05, 0.5, 4.8], "900 K": [0.0042, 0.042, 0.42, 4.0]}, "conductivity_over_relaxation_time_by_axis_1e18_per_ohm_m_s": {"a": {"300 K": [0.0026, 0.026, 0.26, 2.6], "600 K": [0.0026, 0.026, 0.26, 2.6], "900 K": [0.0025, 0.025, 0.25, 2.5]}, "b": {"300 K": [0.0063, 0.063, 0.63, 5.9], "600 K": [0.005, 0.05, 0.5, 4.8], "900 K": [0.0043, 0.043, 0.43, 4.2]}, "c": {"300 K": [0.0098, 0.098, 0.98, 9.4], "600 K": [0.0075, 0.075, 0.74, 7.1], "900 K": [0.0058, 0.058, 0.57, 5.4]}}, "fermi_level_below_the_valence_band_top_eV": {"300 K": [-0.17, -0.11, -0.05, 0.02], "600 K": [-0.4, -0.28, -0.16, -0.03], "900 K": [-0.63, -0.46, -0.28, -0.09]}, "conductivity_mass_in_electron_masses": {"300 K": [4.5, 4.5, 4.5, 4.7], "600 K": [5.6, 5.6, 5.6, 5.8], "900 K": [6.7, 6.7, 6.8, 7.0]}, "seebeck_mass_in_electron_masses": {"300 K": [9.4, 9.4, 9.4, 9.0], "600 K": [6.8, 6.8, 6.7, 6.4], "900 K": [5.1, 5.1, 5.1, 4.8]}, "highest_power_factor_over_relaxation_time_1e10_W_per_m_K2_s": {"300 K": 22, "600 K": 26, "900 K": 25}, "doping_at_that_power_factor_per_cm3": {"300 K": 1e+21, "600 K": 1e+21, "900 K": 1e+21}, "seebeck_coefficient_at_that_power_factor_microvolt_per_K": {"300 K": 193, "600 K": 233, "900 K": 248}, "gap_of_these_bands_eV": 3.24}, "structure": {"cell": {"a": 5.019, "b": 5.241, "c": 8.812}, "sites": [["Zn", "2a", 0, 0, 0.0237], ["Mo", "2b", 0, 0.5, 0.6892], ["Te", "2b", 0, 0.5, 0.2478], ["O", "4c", 0.1523, 0.2845, 0.5721], ["O", "4c", 0.2238, 0.6745, 0.1072], ["O", "4c", 0.2367, 0.1772, 0.2068]], "relaxed_in": "r²SCAN+rVV10", "starting_structure": "a measured one from the Crystallography Open Database"}, "ground_state": {"method": "r²SCAN+rVV10", "program": "dft", "energy_above_hull_meV_per_atom": 13, "magnetic_order": "none"}, "notes_on_the_results": {"notes": ["The bands have a gap of 3.24 eV, against a gap of 3.27 eV without spin–orbit coupling.", "Within 0.3 eV of their top, the valence bands have maxima at a point near k = (0.35, 0.42, 0.5) (one valley, with one spin), at the zone-boundary point k = (0.5, 0.5, 0.5) (one valley, shared by 3 bands of one spin, 0.01 eV lower) and at a point near k = (0.43, 0, 0.5) (2 valleys, with one spin, 0.07 eV lower). Here k is in the reciprocal axes of the conventional cell. Valleys with a barrier of under 15 meV between them count as one. Where the coupling parts the spins, a valley that is named for a point may lie beside it. Where two bands cross, the interpolation can make the crossing look like a valley.", "The sums count the calculated bands' states within 1.2 eV of the band edges, with BoltzTraP2's limit on the Fermi function's argument (fd._FD_XMAX) set to 60. For the second set, our script finds the mean squared velocity at each energy in bins of 0.005 meV, on up to eight randomly shifted k-meshes.", "BoltzTraP2 interpolated the bands from 519 k-points that symmetry leaves distinct, and misses further points near the edges by about 1 meV. The crystal's lattice planes lie up to 8.8 Å apart, so each k-point near a band edge was put on a line of 12 across the zone, at right angles to those planes. As a check, the sums were repeated with lines of half as many, and with a Fourier series that is smoother from one line to the next, each time with other random shifts. That changes the given tables of Seebeck coefficients and conductivities by 2% or less, with a coefficient's size taken as at least 86 μV/K and at most 500.", "The highest power factor is sought among the dopings of 10¹⁷ to 10²¹ per cm³ that give the coefficient the carriers' own sign, and leave the Fermi level within 0.5 eV of the gap. At 300, 600 and 900 K it is still rising at one of those limits."]}, "run_times": {"this_property": ["r²SCAN single point, 2 runs (18 atoms): 11 s (48 k-points) and 30 s (150 k-points) on 4 vCPUs (Intel Xeon 6975P-C).", "r²SCAN single point with band energies (18 atoms, 48 k-points, bands at 71 k-points): 10 s on 16 vCPUs (AMD EPYC).", "r²SCAN single point with band energies, 2 runs (18 atoms, 48 k-points): 12 s (bands at 17 k-points) and 40 s (bands at 46 k-points) on 4 vCPUs (Intel Xeon).", "r²SCAN+SOC single point with band energies, 5 runs (18 atoms, 48 k-points): from 34 s (bands at 36 k-points) to 4.3 min (bands at 158 k-points) on 16 vCPUs, summing to 11 min.", "BoltzTraP2, band interpolation and Boltzmann transport, 3 runs (18 atoms, 32 bands): from 50 s to 68 s (both of those: 519 irreducible k-points) on 4 vCPUs (AMD EPYC), summing to 2.9 min.", "BoltzTraP2, band interpolation and search for valleys (18 atoms, 32 bands, 209 irreducible k-points): 3 s on 4 vCPUs (Intel Xeon).", "Together these used 3.2 vCPU-hours."]}}